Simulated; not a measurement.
{"formula": "CaMg6Zn6", "space_group": "Immm", "property": "orbital make-up of the electronic states", "method": {"name": "r²SCAN, with Löwdin's projections of the states", "program": "our DFT code", "known_error": "In our tests on 61 crystals, our DFT code and VASP agreed within 0.05 eV on a centre and 1 point on a share nine times in ten, but another choice of orbitals often changes a share by 10 to 60% of itself, and typically moves a centre by 0.1 eV, or by 0.3 for an early metal's d and 0.7 for a metal's p."}, "notes": ["Our DFT code projects the states on free atoms' orbitals, made orthogonal by Löwdin's method, and our own script averages over energy, so counts and shares are approximate.", "A shell's centre is the mean energy of the middle 80% of its filled states, over all its element's atoms, and its marks are the means around their 10% and 90% points. Its count includes its share of the bonds, so a formally empty shell has one too.", "In our tests against measurement (in arXiv:1505.05245 and arXiv:2007.11150), r²SCAN put the d states of Zn and Cd 1.6 to 3.2 eV too high.", "Energies are from the Fermi level, and states are counted down to −17 eV. A shell may have gaps between its marks, so its centre is a mean and needn't be a level. Weight in a distant band can pull a mark far out, and the centre too.", "Densities of states are of both spins, and are converged to about 5%, except beside narrow peaks and in dips. Those at the Fermi level are averaged over about 0.1 eV, so beside a steep edge they take in its tail.", "The empty d shell of Ca is projected on for the shares, and not for the counts.", "The d shell of Ca is wide enough to take in part of the neighbours' states, so its weight at the Fermi level can be too high."], "caution": "Some of these results are doubtful; see the notes after them.", "values": {"filled_shells": {"Zn 3d": {"electrons_per_atom": 10.0, "centre_eV": -7.61, "lower_mark_eV": -8.0, "upper_mark_eV": -7.3}}, "states_at_the_fermi_level_per_eV_per_atom": 0.3, "mean_states_per_eV_per_atom_in_ranges_from_the_fermi_level": {"−1.5 to 0 eV": 0.36, "−0.3 to 0 eV": 0.37, "0 to 0.3 eV": 0.28, "0 to 1.5 eV": 0.29}, "shares_at_the_fermi_level_percent": {"Ca 3d": 19, "Zn 3d": 1, "the rest": 80}, "states_at_the_fermi_level_per_eV_per_atom_of_its_element": {"Ca 3d": 0.74, "Zn 3d": 0.006}}, "structure": {"cell": {"a": 5.357, "b": 9.441, "c": 9.562}, "sites": [["Ca", "2a", 0, 0, 0], ["Mg", "4g", 0, 0.3484, 0], ["Mg", "4h", 0, 0.305, 0.5], ["Mg", "4i", 0, 0, 0.3456], ["Zn", "4j", 0.5, 0, 0.2252], ["Zn", "8k", 0.25, 0.25, 0.25]], "relaxed_in": "r²SCAN", "starting_structure": "a calculated one from the Alexandria database"}, "ground_state": {"method": "r²SCAN", "program": "our DFT code", "energy_above_hull_meV_per_atom": 10, "magnetic_order": "none"}, "notes_on_the_results": {"notes": ["Within 1.5 eV of the Fermi level the density of states, per eV and atom and averaged over about 0.1 eV, is highest (0.40) at −0.45 eV. Within 1.5 eV of the Fermi level it is lowest (0.27) at +0.45 eV.", "The rest of the states lies in shells that aren't named, such as most elements' outer s, or in no orbital, as between the atoms. At the Fermi level it is so large that the named shells are a poor description. Most metals' empty p shells aren't projected on, so their neighbours' counts and shares take in part of that weight."]}, "run_times": {"this_property": ["Our DFT code, r²SCAN single point with density of states, 2 runs (13 atoms, 8×8×8 k-mesh, 14×14×14 k-mesh for the density of states): 38 to 66 s each on 16 vCPUs (AMD EPYC).", "Of these, the runs added for the analysis of the shells (methods run: r²SCAN) used 10 vCPU-minutes.", "Of these, the runs added for the analysis of the Fermi level (methods run: r²SCAN) used 18 vCPU-minutes.", "A calculation may also rest on runs that weren't added for it."]}}